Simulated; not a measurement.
{"formula": "Na4Zr5O12", "space_group": "P-3m1", "property": "electric field gradients and quadrupole couplings", "method": {"name": "r²SCAN", "program": "dft", "known_error": "In our tests on 74 crystals, 83 quadrupole couplings of various elements lay typically 10% from the measured ones, and within 25% four times in five, though small ones can be far off."}, "notes": ["The gradients are for atoms at rest. Vzz is the tensor's principal value of largest size. A coupling is the size of eQVzz/h, for the isotope's tabulated quadrupole moment Q (Stone, IAEA, INDC(NDS)-0833, 2021). A site's number counts its element's sites in the structure's order.", "The remaining notes are on the crystal's structure and ground state.", "The gap in r²SCAN is typically 20 to 30% too narrow, by our tests."], "values": {"sites": {"Na1": {"Vzz_1e21_V_per_m2": 0.009, "asymmetry": 0.0, "Vzz_axis": "along c", "isotope": "23Na", "quadrupole_coupling_size_MHz": 0.023, "highest_NQR_line_MHz": 0.011}, "Na2": {"Vzz_1e21_V_per_m2": 0.28, "asymmetry": 0.0, "Vzz_axis": "along c", "isotope": "23Na", "quadrupole_coupling_size_MHz": 0.703, "highest_NQR_line_MHz": 0.351}, "Zr1": {"Vzz_1e21_V_per_m2": -5.61, "asymmetry": 0.0, "isotope": "91Zr", "quadrupole_coupling_size_MHz": 23.9, "highest_NQR_line_MHz": 7.16}, "Zr2": {"Vzz_1e21_V_per_m2": -6.16, "asymmetry": 0.0, "isotope": "91Zr", "quadrupole_coupling_size_MHz": 26.2, "highest_NQR_line_MHz": 7.87}, "Zr3": {"Vzz_1e21_V_per_m2": -3.29, "asymmetry": 0.0, "isotope": "91Zr", "quadrupole_coupling_size_MHz": 14.0, "highest_NQR_line_MHz": 4.2}, "O1": {"Vzz_1e21_V_per_m2": -1.65, "asymmetry": 0.06, "isotope": "17O", "quadrupole_coupling_size_MHz": 1.02, "highest_NQR_line_MHz": 0.307}, "O2": {"Vzz_1e21_V_per_m2": -0.23, "asymmetry": 0.14, "isotope": "17O", "quadrupole_coupling_size_MHz": 0.141, "highest_NQR_line_MHz": 0.042}}}, "structure": {"cell": {"a": 5.751, "c": 10.46}, "sites": [["Na", "2c", 0, 0, 0.2895], ["Na", "2d", "1/3", "2/3", 0.0817], ["Zr", "1a", 0, 0, 0], ["Zr", "2d", "1/3", "2/3", 0.4738], ["Zr", "2d", "1/3", "2/3", 0.7782], ["O", "6i", 0.165, 0.835, 0.8783], ["O", "6i", 0.4899, 0.5101, 0.6232]], "relaxed_in": "r²SCAN", "starting_structure": "a guess, made by putting other elements into another crystal's structure, and relaxing or resizing it with learned potentials"}, "ground_state": {"method": "r²SCAN", "program": "dft", "energy_above_hull_meV_per_atom": 91, "magnetic_order": "none"}, "run_times": {"this_property": ["r²SCAN single point with electric field gradients (21 atoms, 196 k-points): 29 s on 4 vCPUs (Intel Xeon)."]}}